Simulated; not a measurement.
{"subject": "A step of wet etching: the Si–C bond of Si(OH)₃–CH₂OH, attacked in water by HF, with 3 further water molecules", "context": "The cluster is a free molecule that stands for one site of a low-k film, as made or after a plasma, with no lattice to hold it. The etchant is met in dilute HF. Clusters and etchants are crossed systematically, so this needn't be a workable etch, and one step's rate isn't a film's etch rate.", "cluster_smiles": "O[Si:1](O)(O)[CH2:2]O", "etchant_smiles": "[FH:3]", "numbered_atoms": "1 is the centre, 2 leaves it, and 3 or an atom like it attacks. Protons on N, O, S and halogens are free to move, so the names are of the starting forms.", "total_charge": 0, "method": {"search": "A learned potential (OrbMol-v2), with a correction for the solvent that we fitted to DFT, searched at random for the complexes, intermediates and saddles, with protons passing directly or by way of the other molecules. It kept only paths on which the named etchant breaks the named bond, though a water may bind the centre too, and which leave the cluster's other bonds whole. So an attack by another of the molecules, on another bond or on a capping group may be faster. Most of that search ran on a quicker network that we taught to copy the potential, which then refined the lowest. All structures are closed shells, so no path by way of radicals, or of the solid's own electrons and holes, was searched.", "structures_and_vibrations": "B3LYP-D4 in PySCF, in a C-PCM continuum of water with SMD's radii (but at least 2 Å for metals), then converged the lowest candidates, followed each saddle downhill to both its ends by relaxations in short steps, and gave the vibrations, by differences of its forces. Its basis is def2-SVP on H to F, and def2-TZVP on heavier atoms without the main groups' f functions, with diffuse functions on N, chalcogens and halogens. Every structure, vibration and energy here is from DFT or beyond. ", "energies": "Final energies are single points by PySCF, in the def2-TZVPD basis with density fitting, in SMD's continuum of water at 25 °C, with SMD18's radii for Br and I and at least 2 Å for each metal. Elements past Kr have def2's scalar-relativistic core potentials, and there is no other relativity, no spin–orbit coupling and no counterpoise correction. The second continuum is C-PCM, with 1.2 times the van der Waals radii (1.32 Å for H, and at least 2.4 Å for metals) and no surface tensions. The values in a vacuum are on the same structures. There most ions with two or more negative charges don't bind their last electrons, which only the basis holds in. CCSD(T) is a composite estimate of its basis limit in a vacuum, with ωB97M-V's solvation energy added: Hartree–Fock in quadruple zeta, MP2's correlation extrapolated from triple and quadruple zeta (both by PySCF), and Psi4's DLPNO-CCSD(T) less its local MP2 in triple zeta, with its normal cut-offs, but for a tight one on pairs and looser ones on triples. The bases are jun-cc-pV(n+d)Z for H, B to F and Al to Cl, cc-pwCVnZ for the d block, and aug-cc-pwCVnZ less its highest diffuse shell for the heavier p block, with core potentials from Cu on. The d block's outer cores and the heavier p block's d shells are correlated, and other cores are frozen. On 14 small reactions of ours, the local approximation was 0.014 eV (0.6% of their mean size) from canonical CCSD(T) on average, and at most 0.04 eV (3%), and bound every complex a little too weakly.", "charges_and_bond_orders": "Charges, Wiberg's bond orders (both in intrinsic atomic orbitals) and frontier levels are ωB97M-V's in SMD. Atoms are numbered by their lines in that point's own structure, and angles are in degrees.", "free_energies": "A free energy adds to each method's energy the zero-point and thermal terms of a rigid rotor and harmonic oscillator, with Grimme's free-rotor entropy for soft modes, at 1 mol/L. Each state is the lowest arrangement that was found for it, with no symmetry number or entropy of conformers, so values are for one bond. Changes of conformer and of hydrogen bonds, the moves of protons away from an intermediate's centre or within the reactants' and products' complexes, and a metal's uptake of water are all taken to be fast.", "barriers_and_rates": "The barrier is the largest rise in free energy along the path, from the separate reactants, their complex, or any intermediate that is reached before that rise's top. B3LYP-D4, with estimated thermal terms, judges which minima off the path are so reached. But where such a minimum seemed deep enough to raise the barrier, and its way in lay within about 30 kJ/mol of that top, ωB97M-V at 25 °C settles it for all methods. Every method's barrier is along the path that is lowest by ωB97M-V, which needn't be its own lowest. Rates are Eyring's, with no tunnelling or recrossing. The continuum is that of pure water at 25 °C at every temperature, which is a rough stand-in for a hot or concentrated bath, and its own entropy is counted in the energy. Bringing molecules together costs a gas's entropy here, so a barrier from the separate reactants probably grows too fast with temperature, by roughly 15 kJ/mol in 100 K, and these rates give no reliable activation energy."}, "known_errors": "These calculations missed their check against measurements, in every method. On 31 measured rates of molecules in water, ωB97M-V's barriers are 13 kJ/mol (17%) off on average, which is over a hundredfold in rate. It orders 49 of 53 clearly different pairs of molecules' rates rightly, but its differences are about as far off as the measured ones are large. Against 19 etch rates of Si, Ge and their compounds, each taken as one site's barrier, it's 27 kJ/mol (30%) off, and orders only 16 of 21 clear pairs rightly, so it doesn't predict selectivities. Its 22 activation energies are 30 kJ/mol (51%) too low on average. No molecule tested an oxidation, fluoride's attack on Si, or any bond of Si or Ge but Si–O, and nothing tested HfO₂, ZrO₂, a low-k film or any III–V compound but AlN. In our own tests, three new searches in place of the one, with an earlier and less thorough way of following them up, moved 102 barriers by 4 kJ/mol (6%) on average, 13 of them by over 10, and by at most 26. Converging and vibrating the structures again in a triple-zeta basis on every atom moved 21 smaller cases' barriers by 1.2 kJ/mol (1.4%) on average, and by at most 4. The forces leave out the grid's response. Adding it, on a finer grid, moved 34 structures' free energies by 0.3 kJ/mol on average (0.4% of a typical barrier), and by at most 3.", "separate_reactants": {"about": "The zero of every level is the cluster alone at 1 mol/L, and the etchant together with its waters at 1 mol/L, each in the continuum.", "cluster": {"centre": "Si3", "centre's_charge": 1.87, "centre's_neighbours": [{"atoms": "Si3–C2", "group": "CH₂(O), which leaves", "length_ang": 1.866, "bond_order": 0.75, "charge": -0.49}, {"atoms": "Si3–O4", "group": "OH", "length_ang": 1.641, "bond_order": 0.76, "charge": -0.91, "hydrogen_bonds_accepted": 0, "angle_from_the_leaving_atom": 107}, {"atoms": "Si3–O5", "group": "OH", "length_ang": 1.642, "bond_order": 0.74, "charge": -0.92, "hydrogen_bonds_accepted": 0, "angle_from_the_leaving_atom": 112}, {"atoms": "Si3–O6", "group": "OH", "length_ang": 1.647, "bond_order": 0.75, "charge": -0.92, "hydrogen_bonds_accepted": 0, "angle_from_the_leaving_atom": 112}], "highest_filled_eV": -10.588, "lowest_empty_eV": 0.707}, "etchant_with_its_waters": {"molecules": "HF + 3 H₂O", "highest_filled_eV": -11.694}}, "mechanism": "associative: the centre takes a new group, and the bond breaks afterwards", "lowest_path_found": [{"point": "the reactants' complex", "molecules": "SiCH₆O₄ + F⁻ + H₃O⁺ + 2 H₂O", "free_energy_at_25_C_kJ_per_mol": {"ωB97M-V": 22.0, "PBE0-D3(BJ)": 13.8, "r²SCAN-D4": 7.8, "LC-ωPBE-D3(BJ)": 21.9, "CCSD(T)": 27.7, "ωB97M-V in C-PCM": 25.6}, "energy_without_thermal_terms_by_ωB97M-V_kJ_per_mol": -39.1, "centre": "Si2", "centre's_charge": 1.84, "centre's_neighbours": [{"atoms": "Si2–C5", "group": "CH₂(O), which leaves", "length_ang": 1.884, "bond_order": 0.74, "charge": -0.5}, {"atoms": "Si2–O1", "group": "OH", "length_ang": 1.638, "bond_order": 0.77, "charge": -0.94, "hydrogen_bonds_accepted": 0, "angle_from_the_leaving_atom": 112}, {"atoms": "Si2–O3", "group": "OH", "length_ang": 1.644, "bond_order": 0.74, "charge": -0.91, "hydrogen_bonds_accepted": 0, "angle_from_the_leaving_atom": 109}, {"atoms": "Si2–O4", "group": "OH", "length_ang": 1.641, "bond_order": 0.76, "charge": -0.94, "hydrogen_bonds_accepted": 0, "angle_from_the_leaving_atom": 111}]}, {"point": "saddle 1", "what": "Between the two ends of its descents, Si2–F7 forms, H17 moves from F7 to O10, H21 moves from O9 to O1 and H22 moves from O10 to O9.", "unstable_mode_per_cm": "266i", "that_mode_mostly_changes": ["O9–H22", "O10–H22"], "free_energy_at_25_C_kJ_per_mol": {"ωB97M-V": 60.3, "PBE0-D3(BJ)": 60.5, "r²SCAN-D4": 49.9, "LC-ωPBE-D3(BJ)": 62.3, "CCSD(T)": 68.1, "ωB97M-V in C-PCM": 72.5}, "energy_without_thermal_terms_by_ωB97M-V_kJ_per_mol": 5.4, "centre": "Si2", "centre's_charge": 1.79, "centre's_neighbours": [{"atoms": "Si2–C5", "group": "CH₂(O), which leaves", "length_ang": 1.896, "bond_order": 0.74, "charge": -0.48}, {"atoms": "Si2–O1", "group": "OH", "length_ang": 1.68, "bond_order": 0.69, "charge": -0.88, "hydrogen_bonds_accepted": 1, "angle_from_the_leaving_atom": 119}, {"atoms": "Si2–O3", "group": "OH", "length_ang": 1.676, "bond_order": 0.72, "charge": -0.92, "hydrogen_bonds_accepted": 0, "angle_from_the_leaving_atom": 120}, {"atoms": "Si2–O4", "group": "OH", "length_ang": 1.723, "bond_order": 0.61, "charge": -0.96, "hydrogen_bonds_accepted": 0, "angle_from_the_leaving_atom": 96}, {"atoms": "Si2–F7", "group": "F", "length_ang": 1.959, "bond_order": 0.32, "charge": -0.62, "hydrogen_bonds_accepted": 2, "angle_from_the_leaving_atom": 87}], "other_changing_bonds": [{"atoms": "O1–H21", "length_ang": 1.586, "bond_order": 0.15}, {"atoms": "F7–H17", "length_ang": 1.494, "bond_order": 0.16}, {"atoms": "O9–H22", "length_ang": 1.288, "bond_order": 0.35}, {"atoms": "O10–H22", "length_ang": 1.141, "bond_order": 0.49}]}, {"point": "intermediate 1", "what": "an adduct", "molecules": "SiCH₇O₄F + 3 H₂O", "free_energy_at_25_C_kJ_per_mol": {"ωB97M-V": 18.2, "PBE0-D3(BJ)": 19.6, "r²SCAN-D4": 14.2, "LC-ωPBE-D3(BJ)": 23.4, "CCSD(T)": 19.8, "ωB97M-V in C-PCM": 15.3}, "energy_without_thermal_terms_by_ωB97M-V_kJ_per_mol": -53.2, "centre": "Si2", "centre's_charge": 1.82, "centre's_neighbours": [{"atoms": "Si2–C5", "group": "CH₂(O), which leaves", "length_ang": 1.899, "bond_order": 0.75, "charge": -0.48}, {"atoms": "Si2–O1", "group": "OH", "length_ang": 1.679, "bond_order": 0.69, "charge": -0.88, "hydrogen_bonds_accepted": 1, "angle_from_the_leaving_atom": 119}, {"atoms": "Si2–O3", "group": "OH₂", "length_ang": 1.995, "bond_order": 0.34, "charge": -0.74, "hydrogen_bonds_accepted": 0, "angle_from_the_leaving_atom": 87}, {"atoms": "Si2–O4", "group": "OH", "length_ang": 1.664, "bond_order": 0.73, "charge": -0.92, "hydrogen_bonds_accepted": 0, "angle_from_the_leaving_atom": 122}, {"atoms": "Si2–F7", "group": "F", "length_ang": 1.691, "bond_order": 0.51, "charge": -0.64, "hydrogen_bonds_accepted": 0, "angle_from_the_leaving_atom": 93}]}, {"point": "saddle 2", "what": "Between the two ends of its descents, Si2–C5 breaks, H19 moves from O8 to O10, H20 moves from O1 to O9, H21 moves from O9 to O8 and H22 moves from O10 to C5.", "unstable_mode_per_cm": "1326i", "that_mode_mostly_changes": ["O10–H22", "C5–H22"], "free_energy_at_25_C_kJ_per_mol": {"ωB97M-V": 152.7, "PBE0-D3(BJ)": 147.4, "r²SCAN-D4": 131.5, "LC-ωPBE-D3(BJ)": 153.7, "CCSD(T)": 163.6, "ωB97M-V in C-PCM": 156.2}, "energy_without_thermal_terms_by_ωB97M-V_kJ_per_mol": 94.4, "centre": "Si2", "centre's_charge": 1.87, "centre's_neighbours": [{"atoms": "Si2–C5", "group": "CH₃(O), which leaves", "length_ang": 2.094, "bond_order": 0.41, "charge": -0.44}, {"atoms": "Si2–O1", "group": "OH", "length_ang": 1.726, "bond_order": 0.58, "charge": -0.88, "hydrogen_bonds_accepted": 1, "angle_from_the_leaving_atom": 85}, {"atoms": "Si2–O3", "group": "OH", "length_ang": 1.663, "bond_order": 0.73, "charge": -0.91, "hydrogen_bonds_accepted": 0, "angle_from_the_leaving_atom": 124}, {"atoms": "Si2–O4", "group": "OH", "length_ang": 1.67, "bond_order": 0.73, "charge": -0.91, "hydrogen_bonds_accepted": 0, "angle_from_the_leaving_atom": 116}, {"atoms": "Si2–F7", "group": "F", "length_ang": 1.711, "bond_order": 0.5, "charge": -0.64, "hydrogen_bonds_accepted": 0, "angle_from_the_leaving_atom": 84}], "other_changing_bonds": [{"atoms": "C5–H22", "length_ang": 1.375, "bond_order": 0.42}, {"atoms": "O10–H22", "length_ang": 1.285, "bond_order": 0.35}]}, {"point": "the products' complex", "molecules": "SiH₃O₃F + CH₄O + 3 H₂O", "free_energy_at_25_C_kJ_per_mol": {"ωB97M-V": -115.8, "PBE0-D3(BJ)": -112.9, "r²SCAN-D4": -122.8, "LC-ωPBE-D3(BJ)": -107.8, "CCSD(T)": -121.4, "ωB97M-V in C-PCM": -120.9}, "energy_without_thermal_terms_by_ωB97M-V_kJ_per_mol": -177.6, "centre": "Si2", "centre's_charge": 1.99, "centre's_neighbours": [{"atoms": "Si2–C5", "group": "CH₃(O), which leaves", "length_ang": 4.174, "bond_order": 0, "charge": -0.21}, {"atoms": "Si2–O1", "group": "OH", "length_ang": 1.619, "bond_order": 0.79, "charge": -0.95, "hydrogen_bonds_accepted": 0}, {"atoms": "Si2–O3", "group": "OH", "length_ang": 1.625, "bond_order": 0.77, "charge": -0.94, "hydrogen_bonds_accepted": 0}, {"atoms": "Si2–O4", "group": "OH", "length_ang": 1.626, "bond_order": 0.77, "charge": -0.94, "hydrogen_bonds_accepted": 0}, {"atoms": "Si2–F7", "group": "F", "length_ang": 1.611, "bond_order": 0.61, "charge": -0.59, "hydrogen_bonds_accepted": 0}]}], "barrier": {"at_25_C_kJ_per_mol": {"ωB97M-V": 152.7, "PBE0-D3(BJ)": 147.4, "r²SCAN-D4": 131.5, "LC-ωPBE-D3(BJ)": 153.7, "CCSD(T)": 163.6, "ωB97M-V in C-PCM": 156.2}, "range_over_the_methods_kJ_per_mol": 32.1, "that_range_as_percent_of_ωB97M-V's_barrier": 21, "by_ωB97M-V_it_runs": "from the separate reactants to saddle 2", "its_parts_by_ωB97M-V_kJ_per_mol": {"energy_in_a_vacuum": 82.9, "the_continuum": 11.5, "zero_point_energy": 5.1, "thermal_enthalpy": -3.2, "minus_T_times_entropy": 56.4}, "the_same_rise_by_the_structures'_B3LYP-D4_kJ_per_mol": 169.3}, "rates": [{"celsius": 25, "barrier_by_ωB97M-V_kJ_per_mol": 152.7, "log10_of_the_rate_per_second_with_1_mol_per_L_of_etchant": {"ωB97M-V": -14.0, "PBE0-D3(BJ)": -13.0, "r²SCAN-D4": -10.2, "LC-ωPBE-D3(BJ)": -14.1, "CCSD(T)": -15.9, "ωB97M-V in C-PCM": -14.6}, "log10_of_the_dilute_rate_constant_from_the_separate_reactants_by_ωB97M-V_L_per_mol_s": -14.0}, {"celsius": 80, "barrier_by_ωB97M-V_kJ_per_mol": 163.5, "log10_of_the_rate_per_second_with_1_mol_per_L_of_etchant": {"ωB97M-V": -11.3, "PBE0-D3(BJ)": -10.5, "r²SCAN-D4": -8.2, "LC-ωPBE-D3(BJ)": -11.5, "CCSD(T)": -12.9, "ωB97M-V in C-PCM": -11.8}}], "another_path": {"mechanism": "associative: the centre takes a new group, and the bond breaks afterwards", "points": ["the reactants' complex", {"point": "saddle 3", "what": "Between the two ends of its descents, Si2–F7 forms.", "unstable_mode_per_cm": "171i", "that_mode_mostly_changes": ["Si2–F7"], "free_energy_at_25_C_kJ_per_mol": {"ωB97M-V": 58.1, "PBE0-D3(BJ)": 54.9, "r²SCAN-D4": 45.7, "LC-ωPBE-D3(BJ)": 60.7, "CCSD(T)": 67.8, "ωB97M-V in C-PCM": 63.2}, "energy_without_thermal_terms_by_ωB97M-V_kJ_per_mol": -12.9, "centre": "Si2", "centre's_charge": 1.8, "centre's_neighbours": [{"atoms": "Si2–C5", "group": "CH₂(O), which leaves", "length_ang": 1.885, "bond_order": 0.77, "charge": -0.47}, {"atoms": "Si2–O1", "group": "OH", "length_ang": 1.686, "bond_order": 0.66, "charge": -0.86, "hydrogen_bonds_accepted": 1, "angle_from_the_leaving_atom": 115}, {"atoms": "Si2–O3", "group": "OH", "length_ang": 1.656, "bond_order": 0.75, "charge": -0.92, "hydrogen_bonds_accepted": 0, "angle_from_the_leaving_atom": 122}, {"atoms": "Si2–O4", "group": "OH", "length_ang": 1.682, "bond_order": 0.68, "charge": -0.94, "hydrogen_bonds_accepted": 0, "angle_from_the_leaving_atom": 97}, {"atoms": "Si2–F7", "group": "F", "length_ang": 2.252, "bond_order": 0.19, "charge": -0.67, "hydrogen_bonds_accepted": 2, "angle_from_the_leaving_atom": 83}]}, {"point": "intermediate 2", "what": "an adduct", "molecules": "SiCH₆O₄F⁻ + H₃O⁺ + 2 H₂O", "free_energy_at_25_C_kJ_per_mol": {"ωB97M-V": 35.5, "PBE0-D3(BJ)": 32.6, "r²SCAN-D4": 23.7, "LC-ωPBE-D3(BJ)": 37.0, "CCSD(T)": 40.9, "ωB97M-V in C-PCM": 38.5}, "energy_without_thermal_terms_by_ωB97M-V_kJ_per_mol": -35.6, "centre": "Si2", "centre's_charge": 1.8, "centre's_neighbours": [{"atoms": "Si2–C5", "group": "CH₂(O), which leaves", "length_ang": 1.898, "bond_order": 0.74, "charge": -0.47}, {"atoms": "Si2–O1", "group": "OH", "length_ang": 1.689, "bond_order": 0.68, "charge": -0.88, "hydrogen_bonds_accepted": 1, "angle_from_the_leaving_atom": 122}, {"atoms": "Si2–O3", "group": "OH", "length_ang": 1.793, "bond_order": 0.51, "charge": -0.84, "hydrogen_bonds_accepted": 1, "angle_from_the_leaving_atom": 91}, {"atoms": "Si2–O4", "group": "OH", "length_ang": 1.692, "bond_order": 0.68, "charge": -0.88, "hydrogen_bonds_accepted": 1, "angle_from_the_leaving_atom": 120}, {"atoms": "Si2–F7", "group": "F", "length_ang": 1.774, "bond_order": 0.45, "charge": -0.65, "hydrogen_bonds_accepted": 1, "angle_from_the_leaving_atom": 91}]}, {"point": "saddle 4", "what": "Between the two ends of its descents, Si2–C5 breaks, H13 moves from O4 to C5, H17 moves from O8 to O4 and H18 moves from O9 to O8.", "unstable_mode_per_cm": "489i", "that_mode_mostly_changes": ["C5–H13"], "free_energy_at_25_C_kJ_per_mol": {"ωB97M-V": 157.6, "PBE0-D3(BJ)": 153.9, "r²SCAN-D4": 141.7, "LC-ωPBE-D3(BJ)": 169.3, "CCSD(T)": 163.7, "ωB97M-V in C-PCM": 159.1}, "energy_without_thermal_terms_by_ωB97M-V_kJ_per_mol": 92.3, "centre": "Si2", "centre's_charge": 1.94, "centre's_neighbours": [{"atoms": "Si2–C5", "group": "CH₂(O), which leaves", "length_ang": 2.704, "bond_order": 0.17, "charge": -0.59}, {"atoms": "Si2–O1", "group": "OH", "length_ang": 1.645, "bond_order": 0.74, "charge": -0.91, "hydrogen_bonds_accepted": 0, "angle_from_the_leaving_atom": 88}, {"atoms": "Si2–O3", "group": "OH", "length_ang": 1.649, "bond_order": 0.72, "charge": -0.9, "hydrogen_bonds_accepted": 1, "angle_from_the_leaving_atom": 80}, {"atoms": "Si2–O4", "group": "OH", "length_ang": 1.65, "bond_order": 0.72, "charge": -0.94, "hydrogen_bonds_accepted": 1, "angle_from_the_leaving_atom": 73}, {"atoms": "Si2–F7", "group": "F", "length_ang": 1.631, "bond_order": 0.58, "charge": -0.61, "hydrogen_bonds_accepted": 0, "angle_from_the_leaving_atom": 173}], "other_changing_bonds": [{"atoms": "O4–H13", "length_ang": 1.044, "bond_order": 0.62}, {"atoms": "C5–H13", "length_ang": 1.769, "bond_order": 0.19}, {"atoms": "O8–H18", "length_ang": 1.536, "bond_order": 0.19}, {"atoms": "O9–H18", "length_ang": 1.03, "bond_order": 0.64}]}, "the products' complex"], "barrier_at_25_C_kJ_per_mol": {"ωB97M-V": 157.6, "PBE0-D3(BJ)": 153.9, "r²SCAN-D4": 141.7, "LC-ωPBE-D3(BJ)": 169.3, "CCSD(T)": 163.7, "ωB97M-V in C-PCM": 159.1}}, "net_reaction": {"about": "That bond's reaction with the neutral reagent, between separate molecules in the continuum with no explicit water, each at 1 mol/L but for water, which is pure. Against eight measured equilibria, ωB97M-V's net reactions are 28 kJ/mol (109%) too favourable for the four in which HF replaces a borate's OH, and 6 (47%) off on average for the rest. Against the NBS tables (Wagman et al., J. Phys. Chem. Ref. Data 11, Suppl. 2, 1982), ωB97M-V in SMD hydrates a lone HF 14 kJ/mol (43%) too weakly, and a water 4 kJ/mol (16%) too strongly, which by itself makes the side with HF too high.", "smiles": "F + OC[Si](O)(O)O >> CO + O[Si](O)(O)F", "free_energy_at_25_C_kJ_per_mol": {"ωB97M-V": -152.4, "PBE0-D3(BJ)": -146.9, "r²SCAN-D4": -159.0, "LC-ωPBE-D3(BJ)": -147.7, "CCSD(T)": -155.0, "ωB97M-V in C-PCM": -155.8}, "energy_without_thermal_terms_by_ωB97M-V_kJ_per_mol": -148.8}, "other_saddles_or_held_points": {"about": "These are the structures' own B3LYP-D4 energies, with no thermal terms, above the reactants' complex. None is on the paths above.", "list": [{"between": ["the reactants' complex", "the products' complex"], "is_a_saddle": true, "energy_kJ_per_mol": 181.1, "changing_bonds_ang": ["Si–C 2.09", "Si–F 1.74", "C–H 1.39", "O–H 1.27"]}]}, "starts_in_the_search": 7510, "series": ["Si(OH)₃ bound to an organic group, in which what changes is the group that leaves", "Si(OH)₃–CH₂OH with each etchant"], "structures_ang": {"the separate cluster": ["O -1.852 -0.685 -0.573", "C -0.728 0.120 -0.962", "Si 0.519 0.175 0.426", "O -0.168 1.027 1.649", "O 1.890 0.963 -0.014", "O 0.987 -1.332 0.895", "H -2.470 -0.739 -1.317", "H -1.045 1.150 -1.213", "H -0.238 -0.293 -1.863", "H 0.285 1.082 2.504", "H 2.515 0.527 -0.614", "H 0.305 -1.996 1.083"], "the reactants' complex": ["O -0.682 0.360 -2.030", "Si -0.478 -1.144 -1.414", "O -1.090 -2.140 -2.570", "O 1.110 -1.498 -1.203", "C -1.450 -1.388 0.181", "O -1.039 -0.546 1.282", "F 2.506 0.253 0.271", "O -1.365 2.080 0.793", "O 0.926 2.151 -0.730", "O 1.348 -0.576 2.147", "H -0.113 1.080 -1.664", "H -1.163 -3.088 -2.382", "H 1.686 -0.874 -0.700", "H -1.333 -2.430 0.521", "H -2.528 -1.240 -0.008", "H -1.220 0.413 1.084", "H 1.946 -0.146 1.282", "H -1.300 2.591 1.613", "H -0.528 2.261 0.304", "H 1.389 2.890 -1.152", "H 1.621 1.556 -0.355", "H 1.392 0.034 2.903", "H 0.364 -0.599 1.826"], "saddle 1": ["O 0.140 -0.906 -0.280", "Si -0.593 -0.221 1.067", "O -2.138 -0.703 1.503", "O 0.207 -1.280 2.166", "C 0.129 1.375 1.793", "O -0.319 2.640 1.283", "F -1.520 0.907 -0.240", "O 1.723 -3.127 0.014", "O 0.984 0.129 -2.505", "O -0.922 1.614 -2.564", "H 0.701 -1.697 -0.090", "H -2.836 -0.239 1.018", "H -0.136 -1.259 3.070", "H 1.228 1.306 1.681", "H -0.060 1.346 2.882", "H -0.921 2.433 0.548", "H -1.268 1.364 -1.640", "H 2.253 -3.107 0.827", "H 2.377 -3.172 -0.702", "H 1.813 0.614 -2.358", "H 0.731 -0.291 -1.616", "H 0.007 0.956 -2.643", "H -1.582 1.320 -3.215"], "intermediate 1": ["O 1.224 0.926 0.871", "Si 0.136 0.036 1.789", "O -1.278 0.759 0.581", "O -0.641 0.816 3.037", "C -0.387 -1.692 1.198", "O -1.324 -1.747 0.105", "F 1.311 -0.589 2.832", "O 1.279 0.705 -1.850", "O 0.119 -1.762 -2.189", "O -0.763 2.476 -1.372", "H 2.129 0.905 1.220", "H -1.615 -0.061 0.129", "H -1.426 1.315 2.771", "H 0.528 -2.250 0.934", "H -0.833 -2.223 2.056", "H -0.812 -1.810 -0.741", "H 0.613 -0.908 -2.126", "H 2.149 0.913 -2.225", "H 1.381 0.767 -0.868", "H -1.081 1.438 -0.132", "H 0.801 -2.450 -2.211", "H -1.478 2.481 -2.028", "H -0.033 1.957 -1.782"], "saddle 2": ["O 0.216 0.210 -1.604", "Si 0.273 -1.300 -0.770", "O 1.661 -0.882 0.044", "O 0.365 -2.167 -2.195", "C -1.659 -0.820 -0.121", "O -2.191 0.454 -0.440", "F 0.025 -2.713 0.162", "O 0.864 2.087 1.935", "O 1.342 2.481 -0.687", "O -0.359 -0.197 2.064", "H 0.105 0.147 -2.563", "H 1.913 -1.496 0.748", "H 0.332 -3.129 -2.090", "H -1.854 -1.542 -0.946", "H -2.264 -1.272 0.683", "H -1.520 0.879 -1.007", "H 1.726 2.044 2.377", "H 0.824 3.217 -1.047", "H 0.125 0.699 2.014", "H 0.935 1.662 -1.075", "H 1.067 2.276 0.978", "H -0.787 -0.580 0.915", "H -1.140 -0.057 2.625"], "the products' complex": ["O 2.353 0.075 0.520", "Si 1.453 0.595 1.761", "O 0.503 1.855 1.371", "O 0.661 -0.627 2.483", "C -0.737 -2.271 -0.340", "O -1.254 -1.623 0.833", "F 2.453 1.145 2.898", "O 2.023 1.118 -1.882", "O -1.772 0.986 0.204", "O -0.663 1.136 -2.317", "H 2.252 0.507 -0.380", "H -0.375 1.645 0.959", "H -0.041 -1.079 1.950", "H -1.533 -2.411 -1.088", "H -0.291 -3.243 -0.083", "H -1.934 -2.180 1.244", "H -2.646 1.340 0.427", "H 1.046 1.142 -2.060", "H 0.038 -1.613 -0.754", "H -1.125 1.070 -1.448", "H -1.776 0.034 0.469", "H -0.952 0.357 -2.816", "H 2.316 2.040 -1.948"], "saddle 3": ["O 1.401 0.851 0.294", "Si 0.211 0.888 1.488", "O -0.456 2.376 1.776", "O 1.137 0.741 2.885", "C -0.765 -0.713 1.678", "O -1.491 -1.189 0.536", "F -1.105 1.152 -0.320", "O 0.132 -2.662 -0.990", "O -0.622 0.796 -2.812", "O 1.298 -0.578 -1.866", "H 2.301 0.834 0.657", "H -1.034 2.647 1.045", "H 1.412 1.563 3.316", "H -1.451 -0.583 2.536", "H -0.043 -1.492 1.978", "H -1.607 -0.389 -0.030", "H 0.855 -1.468 -1.574", "H -0.374 -3.147 -1.661", "H -0.546 -2.200 -0.418", "H -0.355 1.621 -3.246", "H 0.577 -0.055 -2.388", "H 1.398 -0.035 -1.011", "H -0.873 1.043 -1.873"], "intermediate 2": ["O -0.920 -0.199 1.242", "Si -0.925 -0.374 -0.438", "O -0.031 1.178 -0.536", "O 0.361 -1.200 -1.162", "C -2.330 0.322 -1.508", "O -3.362 -0.596 -1.905", "F -1.791 -1.911 -0.250", "O 2.118 1.403 0.647", "O 2.970 -0.789 -0.450", "O 1.028 0.729 2.900", "H -1.366 -0.932 1.692", "H 0.101 1.501 -1.439", "H 0.186 -2.146 -1.283", "H -2.783 1.166 -0.954", "H -1.891 0.764 -2.420", "H -3.212 -1.414 -1.402", "H 2.049 -1.024 -0.732", "H 1.840 1.208 1.603", "H 1.170 1.355 0.111", "H 2.597 0.574 0.309", "H 3.241 -1.493 0.160", "H 0.702 1.468 3.436", "H 0.246 0.410 2.379"], "saddle 4": ["O 1.489 -2.438 1.640", "Si 1.301 -0.899 1.091", "O 0.013 -0.078 1.714", "O 1.776 -0.595 -0.460", "C -0.651 -1.813 -0.542", "O -1.661 -0.760 -0.260", "F 2.491 -0.181 1.945", "O 1.238 1.620 -1.927", "O -1.148 1.623 -1.006", "O -0.488 2.597 1.293", "H 0.891 -3.088 1.243", "H -0.826 -0.275 1.235", "H 0.931 -1.077 -0.838", "H -0.730 -2.056 -1.620", "H -0.978 -2.718 0.001", "H -2.569 -1.065 -0.423", "H 1.579 0.849 -1.404", "H -0.227 1.621 -1.468", "H 1.351 1.374 -2.858", "H -0.981 2.086 -0.109", "H -1.382 0.642 -0.773", "H -1.197 2.913 1.875", "H -0.223 1.717 1.650"]}, "run_times": ["search by a learned potential (OrbMol-v2) plus a model of solvation, 3 runs (11 to 23 atoms): 67 to 1,366 s each on 16 vCPUs (AMD EPYC, Intel Xeon).", "convergence of saddles, with the descents to their ends, by B3LYP-D4 in C-PCM water, in PySCF, 5 runs (23 atoms): 429 to 631 s each on 8 vCPUs (AMD EPYC).", "relaxation of the lowest candidates by B3LYP-D4 in C-PCM water, in PySCF, 4 runs (23 atoms): 233 to 303 s each on 8 vCPUs (AMD EPYC, Intel Xeon).", "vibrations by B3LYP-D4 in C-PCM water, in PySCF, 8 runs (23 atoms): 330 to 546 s each on 16 vCPUs (AMD EPYC, Intel Xeon).", "def2-TZVPD single points in PySCF, in four functionals in SMD water, and in ωB97M-V also in C-PCM and a vacuum, 15 runs (2 to 23 atoms): 11 to 890 s each on 4 vCPUs (AMD EPYC, Intel Xeon).", "relaxation of the lowest candidates by B3LYP-D4 in C-PCM water, in PySCF, 5 runs (2 to 12 atoms): 12 to 149 s each on 4 vCPUs (AMD EPYC).", "vibrations by B3LYP-D4 in C-PCM water, in PySCF, 5 runs (2 to 12 atoms): 7 to 205 s each on 4 vCPUs (AMD EPYC).", "search by a learned potential (OrbMol-v2) plus a model of solvation, 3 runs (2 to 8 atoms): 11 to 142 s each on 4 vCPUs (AMD EPYC)."]}